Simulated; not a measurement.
{"series": "The resistance of grain boundaries in CoSi2 (fluorite): twist on (111)", "what_changes": "the twist angle. A member keeps its usual name, which may be another description of the same boundary.", "about": "These values are gathered from the members' own records, and the series may have further members that aren't given here. A pair of members is compared in the methods that have both. The methods disagree on it if two put it in opposite orders, each by more than any stated margin, and it's otherwise too close to tell if one is within that margin. Signs are counted likewise. A percentage is null where the mean size is within the margin. Agreement between methods doesn't show that they're right.", "quantities": [{"quantity": "the specific resistance at 300 K, in fΩ m²", "methods_and_checks": ["Landauer transmission from plane-wave DFT, in r²SCAN, PBEsol and LAK (the meta-GGA of Lebeda, Aschebrock and Kümmel), across one flat, ordered boundary that r²SCAN relaxed from potentials' proposals. The resistance leaves out the perfect crystals' ballistic one. We found no usable measurement of the resistance of a boundary or fault in such a compound. On elemental metals' clean boundaries this method missed its lab check, as in earlier studies, since real polycrystals resisted up to several times as much."], "members": [{"member": "Σ21 (111) twist boundary, at 21.8°", "r²SCAN": 1.87, "PBEsol": 1.77, "LAK": 1.96}, {"member": "Σ7 (111) twist boundary, at 38.2°", "r²SCAN": 1.96, "PBEsol": 1.81, "LAK": 2.1}], "agreement": {"margin": 0.02, "all methods": {"on_each_member's_sign": {"agree": 2, "disagree": 0}, "on_each_pair's_order": {"agree": 1, "disagree": 0}}, "PBEsol against r²SCAN": {"on_each_member's_sign": {"agree": 2, "disagree": 0}, "on_each_pair's_order": {"agree": 1, "disagree": 0}, "mean_difference": -0.125, "mean_absolute_difference_as_percent_of_the_mean_size": 6.5, "mean_absolute_difference_in_changes_between_members_as_percent_of_their_mean_size": 55.6}, "LAK against r²SCAN": {"on_each_member's_sign": {"agree": 2, "disagree": 0}, "on_each_pair's_order": {"agree": 1, "disagree": 0}, "mean_difference": 0.115, "mean_absolute_difference_as_percent_of_the_mean_size": 6.0, "mean_absolute_difference_in_changes_between_members_as_percent_of_their_mean_size": 55.6}}}]}